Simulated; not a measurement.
{"formula": "Sc0.733Np0.267N", "space_group": "Fm-3m", "property": "random alloy", "of": {"alloy": "Sc1-xNpxN", "x": 0.267}, "method": {"name": "r²SCAN on a special quasirandom cell of 60 atoms, at 0 K and without the entropy of mixing", "program": "The DFT code, and icet 4.0 for the arrangement", "known_error": "We have no test on such alloys, and in our tests on eight alloys of two metals, the mixing energy missed the measured or fitted one by 17 meV per atom on average, and by 48 in Cu–Au."}, "notes": ["The cell's spins were started in the ferromagnetic order that was found for NpN. No other start was tried, so a lower state may exist, and a real alloy's spins may be disordered. The mixing energy is taken from each end member's own lowest state, which for ScN has no moments.", "The distances are means over each shared site's 6 nearest atoms.", "A partly filled 5f shell has several states in r²SCAN, and a calculation can end in one that is up to 0.1 eV per atom above the lowest, with another gap and another ranking of the magnetic orders. In our tests, r²SCAN's volumes for metals with moments on uranium, plutonium or americium ran from 6% too small to 15% too large.", "The moments on neptunium are the spins alone, without the orbital moment, which opposes the spin and is usually as large or larger. The real moments on neptunium, and their order, may be quite different, and in many such metals they vanish.", "Neptunium has no stable isotope, so this crystal is radioactive."], "caution": "Some of these results are doubtful; see the notes after them.", "values": {"mixing_energy_meV_per_atom": 54.4, "interaction_parameter_eV_per_shared_site": 0.556, "formation_energy_eV_per_atom": -1.959, "net_spin_moment_μB_per_atom": 0.44, "mean_sizes_of_spin_moments_in_atomic_spheres_μB": {"Np": 2.67}, "density_g_per_cm3": 7.36, "volume_Å3_per_atom": 12.42, "volume_above_vegards_law_percent": 0.6, "mean_nearest_neighbour_distances_Å": {"Sc–N": 2.3, "Np–N": 2.37}}, "structure": {"cell": {"a": 4.632}, "sites": [[{"Sc": 0.733, "Np": 0.267}, "4a", 0, 0, 0], ["N", "4b", 0.5, 0.5, 0.5]], "relaxed_in": "r²SCAN", "starting_structure": "one between the relaxed ScN and NpN, both begun in the structure of ScN, which is a measured one from the Crystallography Open Database"}, "ground_state": {"method": "r²SCAN", "program": "dft", "energy_above_hull_meV_per_atom": 54}, "notes_on_the_results": {"notes": ["Those differ slightly, which adds to the error of any difference between the runs, and can by itself fail a check.", "The cell has no gap in r²SCAN, so HSE06 wasn't run.", "The mixing energy takes the end members on the cell's own k-points, and would be 54.3 meV per atom with them on their usual meshes. In our tests on small cells of metals, the k-points left errors of up to 4 meV per atom in the mixing energy.", "A partly filled f shell can settle in other orbitals in the cell than in the more symmetric end members, which would shift the mixing energy.", "The structure is the supercell's average, in ScN's symmetry, and the atoms lie up to 0.17 Å from its sites. A learned potential took the relaxation's first steps, and DFT finished it.", "The formation energy is relative to α-Np, hcp Sc (ferromagnetic in r²SCAN, unlike the real metal; the moments lower that metal by about 40 meV per Sc atom) and N₂ molecules."]}, "run_times": {"this_property": ["r²SCAN single point, 5 runs (2 atoms): from 2 s (7×7×7 k-mesh, spin-polarised) to 2 s (8×8×8 k-mesh, light settings) on 4 vCPUs (AMD EPYC), summing to 10 s.", "r²SCAN relaxation (2 atoms, 9×9×9 k-mesh, 4 steps): 2 s on 4 vCPUs (AMD EPYC).", "r²SCAN single point with band energies, 2 runs (2 atoms, 10×10×10 k-mesh): 2 s (bands at 12 k-points) and 3 s (bands at 177 k-points) on 4 vCPUs (AMD EPYC).", "The learned potential PET-OMat, first guess at the structure, which DFT may not use (2 atoms): 5 s on 4 vCPUs (AMD EPYC).", "r²SCAN single point, 8 runs (spin-polarised): from 3 s (2 atoms, 7×7×7 k-mesh) to 2.6 min (2 atoms, 4,500 k-points) on 4 vCPUs (Intel Xeon), summing to 4.8 min.", "r²SCAN single point, 2 runs (spin-polarised): 75 s (8 atoms, 2,000 k-points) and 2.9 h (60 atoms, 150 k-points) on 16 vCPUs.", "r²SCAN relaxation, 3 runs (2 atoms, spin-polarised): from 31 s (15×15×15 k-mesh, 6 steps) to 43 s (20×20×20 k-mesh, 4 steps) on 4 vCPUs (Intel Xeon), summing to 1.8 min.", "r²SCAN relaxation, 5 runs (spin-polarised): from 24 s (4 atoms, 784 k-points, 6 steps) to 86 min (60 atoms, 4×4×4 k-mesh, 3 steps) on 16 vCPUs, summing to 91 min.", "r²SCAN single point with band energies (2 atoms, 20×20×20 k-mesh, bands at 232 k-points, spin-polarised): 18 s on 4 vCPUs (Intel Xeon).", "The learned potential PET-OMat, relaxations of the shaken end members, with the choice of their supercell (60 atoms): 20 s on 4 vCPUs (Intel Xeon).", "icet and the learned potential PET-OMat, search for a special quasirandom structure, and its relaxation to start DFT from (60 atoms): 27 s on 4 vCPUs (Intel Xeon).", "r²SCAN relaxation, with its SCF unconverged (60 atoms, 4×4×4 k-mesh, spin-polarised): 63 min on 16 vCPUs (Intel Xeon).", "r²SCAN relaxation, unconverged (60 atoms, 4×4×4 k-mesh, spin-polarised, 6 steps): 2.3 h on 32 vCPUs (Intel Xeon).", "r²SCAN single point (2 atoms, 4,500 k-points): 17 s on 4 vCPUs (Intel Xeon).", "Together these used 162 vCPU-hours.", "Its runs, timed or not, include those on its pure end members."]}}